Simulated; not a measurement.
{"formula": "ZnGaAl", "space_group": "C2/m", "property": "orbital make-up of the electronic states", "method": {"name": "r²SCAN, with Löwdin's projections of the states", "program": "our DFT code", "known_error": "In our tests on 61 crystals, our DFT code and VASP agreed within 0.05 eV on a centre and 1 point on a share nine times in ten, but another choice of orbitals often changes a share by 10 to 60% of itself, and typically moves a centre by 0.1 eV, or by 0.3 for an early metal's d and 0.7 for a metal's p."}, "notes": ["Our DFT code projects the states on free atoms' orbitals, made orthogonal by Löwdin's method, and our own script averages over energy, so counts and shares are approximate.", "A shell's centre is the mean energy of the middle 80% of its filled states, over all its element's atoms, and its marks are the means around their 10% and 90% points. Its count includes its share of the bonds, so a formally empty shell has one too.", "In our tests against measurement (in arXiv:1505.05245 and arXiv:2007.11150), r²SCAN put the d states of Zn and Cd 1.6 to 3.2 eV too high.", "Energies are from the Fermi level, and states are counted down to −17 eV. A shell may have gaps between its marks, so its centre is a mean and needn't be a level. Weight in a distant band can pull a mark far out, and the centre too.", "Densities of states are of both spins, and are converged to about 5%, except beside narrow peaks and in dips. Those at the Fermi level are averaged over about 0.1 eV, so beside a steep edge they take in its tail.", "The rest of the states lies in shells that aren't named, such as most elements' outer s, or in no orbital, as between the atoms. Most metals' empty p shells aren't projected on, so their neighbours' counts and shares take in part of that weight."], "structure": {"cell": {"a": 5.855, "b": 5.619, "c": 6.118, "beta": 103.92}, "sites": [["Zn", "4i", 0.1646, 0, 0.6874], ["Ga", "4i", 0.3207, 0, 0.3203], ["Al", "4g", 0, 0.2537, 0]], "relaxed_in": "r²SCAN", "starting_structure": "a calculated one from the Alexandria database"}, "values": {"filled_shells": {"Zn 3d": {"electrons_per_atom": 9.9, "centre_eV": -7.86, "lower_mark_eV": -8.2, "upper_mark_eV": -7.5}, "Ga 4s": {"electrons_per_atom": 1.3, "centre_eV": -6.05, "lower_mark_eV": -10.1, "upper_mark_eV": -1.4}, "Ga 4p": {"electrons_per_atom": 2.4, "centre_eV": -3.93, "lower_mark_eV": -8.6, "upper_mark_eV": -0.7}, "Al 3p": {"electrons_per_atom": 2.3, "centre_eV": -4.84, "lower_mark_eV": -9.4, "upper_mark_eV": -1.0}}, "states_at_the_fermi_level_per_eV_per_atom": 0.33, "mean_states_per_eV_per_atom_in_ranges_from_the_fermi_level": {"−1.5 to 0 eV": 0.3, "−0.3 to 0 eV": 0.32, "0 to 0.3 eV": 0.34, "0 to 1.5 eV": 0.34}, "shares_at_the_fermi_level_percent": {"Ga 4p": 37, "Al 3p": 21, "Ga 4s": 10, "Zn 3d": 1, "the rest": 31}, "states_at_the_fermi_level_per_eV_per_atom_of_its_element": {"Zn 3d": 0.013, "Ga 4s": 0.098, "Ga 4p": 0.36, "Al 3p": 0.2}}, "ground_state": {"method": "r²SCAN", "program": "our DFT code", "energy_above_hull_meV_per_atom": 60, "magnetic_order": "none"}, "notes_on_the_results": {"notes": ["Within 1.5 eV of the Fermi level the density of states, per eV and atom and averaged over about 0.1 eV, is highest (0.37) at the upper end of that range. Within 1.5 eV of the Fermi level it is lowest (0.29) at −1.10 eV."]}, "run_times": {"this_property": ["Our DFT code, r²SCAN single point with density of states (6 atoms, 486 k-points, 3,179-point k-mesh for the density of states): 16 s on 16 vCPUs (Intel Xeon)."]}}